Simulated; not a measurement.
{"formula": "NiIr", "space_group": "C2/m", "property": "Mössbauer parameters", "of": {"nucleus": "193Ir"}, "method": {"name": "r²SCAN", "program": "dft", "known_error": "These runs use the DFT code's usual PAW data, as the ground state did."}, "notes": ["The hyperfine field rests on the calculated magnetic order, leaves out its orbital and dipolar parts, which can be as large, and isn't given as a value. It has hardly been tested at this nucleus, and may be several times off.", "Spin–orbit coupling is left out, which can move the gradients at and beside Ir. In our tests it moved some heavy elements' by next to nothing, and Bi's in Bi₂Se₃ by over half.", "The gradients are those of the magnetic state, whose order, uneven filling of the orbitals or slight distortion can give a site a gradient or an asymmetry that the structure's symmetry forbids."], "caution": "The crystal's structure or ground state is in some doubt; see the notes after the results.", "structure": {"cell": {"a": 9.472, "b": 2.696, "c": 4.396, "beta": 116.8}, "sites": [["Ni", "4i", 0.1273, 0, 0.2993], ["Ir", "4i", 0.3769, 0, 0.1997]], "relaxed_in": "r²SCAN", "starting_structure": "a calculated one from the Alexandria database"}, "values": {"sites": {"Ir": {"isomer_shift_mm_per_s": 0.65, "quadrupole_splitting_mm_per_s": 0.99, "Vzz_1e21_V_per_m2": 6.33, "asymmetry": 0.33, "Vzz_axis": "at 42° to its shortest bond (to Ni)", "contact_hyperfine_field_T": null}}}, "ground_state": {"method": "r²SCAN", "program": "dft", "energy_above_hull_meV_per_atom": 52, "magnetic_order": "antiferromagnetic"}, "notes_on_the_results": {"notes": ["The parameters are for atoms at rest. Velocities are for the γ ray of 73 keV. The splitting has the sign of eQVzz, for the ground level's tabulated quadrupole moment Q of +751 mb (Stone, IAEA, INDC(NDS)-0833, 2021).", "At Ir the calculation gives a contact hyperfine field of size 2.2 T.", "By Löwdin's projections in the DFT code, Ir's d orbitals hold 7.95 electrons, and dxy + dx²−y² − (dxz + dyz)/2 − dz² is −0.15, with z along the axis of Vzz. These counts move charge from anions to cations, so they compare only between sites with like neighbours, and to about 0.03 electron. A positive imbalance makes Vzz more positive, but uneven p orbitals, which aren't counted, often outweigh it.", "The isomer shift is against Ir metal, from the density at the nucleus by a straight line that is fitted to the measured shifts of 7 sites. So few sites make the known error itself unsure, and five of them are complex ions, which we calculated in salts of our own choice.", "The remaining notes are on the crystal's structure and ground state.", "The crystal lies 52 meV per atom above another structure of this formula, one from Alexandria in space group I4_1/amd.", "DFT often gives a metal weak moments that the real one lacks, so this one's may not be real."]}, "run_times": {"this_property": ["r²SCAN single point with electric field gradients (8 atoms, 4,500 k-points, spin-polarised): 6.8 min on 16 vCPUs (Intel Xeon).", "r²SCAN single point with electric field gradients on a coarser k-mesh as a check (8 atoms, 1,920 k-points, spin-polarised): 91 s on 16 vCPUs (Intel Xeon).", "r²SCAN single point (8 atoms, 2,160 k-points, spin-polarised): 2.0 min on 16 vCPUs (Intel Xeon).", "Together these used 2.8 vCPU-hours."]}}